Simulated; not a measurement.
{"material": "amorphous Si₉₃Al₇ oxide", "family": "silicate glasses and oxynitrides", "design": {"base": "Si", "second": "Al", "second_percent": 7, "third": null, "third_percent": 0, "fourth": null, "fourth_percent": 0, "nitrogen": 0}, "nominal_atomic_percent": {"Al": 2.36, "O": 66.27, "Si": 31.37}, "method": "One cell of this glass, which learned potentials quenched from the melt and DFT then relaxed. One cell's values scatter about the glass's. Springs kept the hot anions from pairing. So fast a quench leaves more disorder than a real glass has, and the composition may really crystallise or unmix. VASP then calculated the cells in r²SCAN+rVV10 at one k-point, without spin. A cell counts as relaxed if no force is over 0.15 eV/Å. A learned potential proposes how the ions follow a strain or a field, and directions in which it slides are pinned. That can leave one cell's modulus a fifth too high. The moduli are Voigt's averages, an upper bound. Neighbours are counted within 1.32 times the cation's usual distance to its three nearest anions, and their means are over the cations. The mean bond length averages each kind of bond's median. The formation energy is from the elements' crystals and molecules, whose runs had their own cutoff and k-meshes, with no correction. The electrons' responses are plain r²SCAN's. The spectrum is of independent electrons on a finer mesh, with the empty bands raised by HSE06's shift. Tauc's line is fitted where α is 30,000 to 200,000 per cm, and no gap is given where it ends well below the cells' lowest transitions. The index is at 633 nm, from ε∞ in a finite field, with that spectrum's dispersion.", "check_against_measurements": {"summary": "Against measurements on dense films and bulk glasses of oxides and oxynitrides, this method's mean error, and its root-mean-square error in a change, were: density 1% low and 5% (45 cases); Young's modulus 18% low and 21% (29 cases); index 1% high and 3% (34 cases); dielectric constant κ 3% low and 37% (76 cases); Tauc gap 13% low and 23% (31 cases, and 1 with no value). Over amorphous materials of all sorts, they were 1% high and 2% for 50 bond lengths, and 1% high and 13% for 53 coordination numbers. No formation energy or thermal conductivity was compared.", "properties": {"density": {"bar": "met", "least_change_taken_as_resolved": "12%"}, "Young's modulus": {"bar": "missed, with an error in a change of 21% (23% among films), against a bar of 11% and 64% for predicting no change", "least_change_taken_as_resolved": "26%"}, "refractive index": {"bar": "missed, with an error in a change of 4.1% among films, against a bar of 3.5% and 19% for predicting no change", "least_change_taken_as_resolved": "7%"}, "dielectric constant κ": {"bar": "missed, with an error in a change of 37% (45% among films), against a bar of 15% and 90% for predicting no change", "least_change_taken_as_resolved": "57%"}, "Tauc gap": {"bar": "missed, with an error in a change of 23%, against a bar of 9% and 39% for predicting no change", "least_change_taken_as_resolved": "26%"}, "mean bond length": {"bar": "missed, with an error in a change of 2.7% among films, against a bar of 2% and 22% for predicting no change", "least_change_taken_as_resolved": "4%"}, "mean coordination number": {"bar": "missed, with an error in a change of 13% (15% among films), against a bar of 10% and 69% for predicting no change", "least_change_taken_as_resolved": "17%"}}}, "atoms_in_the_cell": {"Al": 2, "O": 67, "Si": 32}, "density_g_per_cm3": 2.192, "youngs_modulus_gpa": 70.417, "mean_coordination": 3.971, "mean_bond_length_angstrom": 1.623, "formation_energy_ev_per_atom": -2.95, "bulk_modulus_gpa": 46.427, "shear_modulus_gpa": 28.23, "failures": [], "structure_from_the_learned_potential": {"cubic_cell_side_angstrom": 11.534, "positions_angstrom": {"Al": [[9.481, 5.071, 11.31], [8.222, 0.275, 3.157]], "O": [[3.559, 1.527, 0.013], [0.866, 9.709, 11.089], [2.389, 9.682, 4.663], [4.058, 5.861, 9.729], [2.783, 7.04, 4.29], [11.052, 2.467, 5.401], [4.71, 2.014, 6.98], [11.223, 4.754, 0.813], [6.374, 6.882, 1.44], [6.314, 3.847, 3.361], [6.538, 0.392, 3.044], [3.912, 7.665, 2.071], [4.097, 5.241, 3.11], [11.082, 3.31, 3.012], [9.379, 4.284, 6.78], [9.875, 9.289, 10.871], [7.069, 4.965, 5.698], [2.161, 2.694, 6.15], [3.272, 10.632, 11.072], [4.091, 2.937, 2.054], [0.338, 1.946, 7.815], [9.805, 8.519, 4.217], [10.533, 6.105, 5.177], [1.323, 0.457, 9.8], [0.563, 7.791, 3.481], [7.88, 5.84, 8.119], [3.716, 7.839, 7.792], [8.043, 1.382, 11.107], [8.777, 8.364, 8.665], [2.363, 9.82, 8.821], [4.854, 8.321, 11.353], [10.353, 2.211, 0.775], [5.042, 3.284, 9.225], [1.907, 5.994, 1.773], [9.449, 1.276, 3.696], [9.474, 6.382, 10.223], [7.092, 3.245, 7.602], [4.221, 3.061, 4.655], [5.939, 9.388, 2.057], [0.723, 3.021, 10.201], [4.71, 5.333, 7.511], [8.582, 10.241, 2.755], [0.4, 4.481, 6.81], [2.965, 3.962, 11.341], [10.405, 6.496, 7.758], [8.855, 7.774, 1.862], [8.067, 10.834, 9.592], [8.442, 5.277, 1.102], [3.981, 10.211, 6.741], [1.458, 2.664, 1.4], [0.621, 8.086, 5.821], [4.312, 11.364, 1.827], [6.412, 1.107, 8.872], [2.544, 4.043, 8.732], [10.822, 9.478, 1.76], [5.043, 9.717, 9.123], [7.236, 8.824, 10.745], [8.815, 3.687, 4.224], [10.366, 1.261, 9.864], [4.88, 10.303, 4.243], [1.26, 5.645, 10.591], [5.815, 0.026, 11.166], [3.299, 0.62, 5.174], [0.001, 7.391, 0.439], [5.977, 7.384, 9.021], [7.777, 6.045, 3.494], [9.268, 3.624, 10.42]], "Si": [[7.864, 6.495, 1.944], [10.077, 2.686, 4.122], [7.068, 0.441, 10.19], [3.772, 9.436, 8.127], [5.456, 10.752, 2.8], [11.011, 7.58, 4.719], [1.922, 10.544, 10.205], [5.301, 8.072, 1.359], [7.5, 4.618, 4.178], [4.699, 3.766, 3.302], [4.094, 4.501, 8.815], [3.63, 10.581, 5.21], [5.826, 2.39, 8.114], [11.452, 3.176, 1.472], [9.11, 6.759, 8.718], [0.607, 2.888, 6.527], [0.812, 6.03, 0.575], [4.297, 0.114, 0.238], [3.128, 6.467, 2.797], [9.476, 2.128, 10.909], [0.325, 1.649, 9.387], [8.562, 9.329, 9.954], [11.159, 8.966, 0.263], [1.721, 8.222, 4.591], [4.651, 6.701, 8.434], [3.604, 2.092, 5.768], [9.543, 8.999, 2.663], [5.789, 8.604, 10.076], [7.813, 4.592, 7.085], [10.59, 5.354, 6.636], [3.014, 2.761, 0.88], [1.843, 4.191, 10.185]]}}, "structure_relaxed_by_dft": {"cubic_cell_side_angstrom": 11.532, "positions_angstrom": {"Al": [[9.486, 5.069, 11.311], [8.211, 0.294, 3.15]], "O": [[3.567, 1.525, 0.01], [0.859, 9.698, 11.075], [2.386, 9.679, 4.656], [4.051, 5.866, 9.728], [2.78, 7.038, 4.29], [11.055, 2.478, 5.404], [4.71, 2.012, 6.985], [11.218, 4.75, 0.812], [6.375, 6.874, 1.424], [6.325, 3.849, 3.354], [6.529, 0.391, 3.036], [3.913, 7.656, 2.071], [4.098, 5.235, 3.124], [11.09, 3.311, 3.014], [9.382, 4.279, 6.785], [9.862, 9.278, 10.883], [7.073, 4.962, 5.699], [2.17, 2.692, 6.148], [3.264, 10.623, 11.075], [4.101, 2.939, 2.049], [0.344, 1.959, 7.819], [9.794, 8.518, 4.213], [10.532, 6.095, 5.162], [1.322, 0.462, 9.807], [0.559, 7.785, 3.469], [7.881, 5.835, 8.125], [3.707, 7.838, 7.786], [8.038, 1.376, 11.118], [8.775, 8.36, 8.667], [2.362, 9.828, 8.815], [4.846, 8.316, 11.344], [10.35, 2.21, 0.778], [5.036, 3.284, 9.233], [1.908, 5.977, 1.778], [9.43, 1.292, 3.704], [9.489, 6.38, 10.222], [7.089, 3.244, 7.61], [4.236, 3.053, 4.652], [5.942, 9.379, 2.049], [0.715, 3.021, 10.209], [4.707, 5.327, 7.508], [8.588, 10.264, 2.755], [0.412, 4.489, 6.808], [2.973, 3.961, 11.33], [10.4, 6.5, 7.744], [8.848, 7.785, 1.859], [8.061, 10.828, 9.598], [8.456, 5.279, 1.11], [3.979, 10.206, 6.732], [1.464, 2.669, 1.393], [0.611, 8.084, 5.812], [4.298, 11.346, 1.83], [6.41, 1.109, 8.882], [2.538, 4.04, 8.73], [10.824, 9.485, 1.764], [5.04, 9.717, 9.115], [7.23, 8.813, 10.743], [8.83, 3.714, 4.218], [10.357, 1.264, 9.862], [4.885, 10.284, 4.241], [1.258, 5.643, 10.593], [5.81, 0.009, 11.169], [3.309, 0.62, 5.165], [11.528, 7.387, 0.454], [5.973, 7.381, 9.011], [7.77, 6.061, 3.496], [9.257, 3.625, 10.422]], "Si": [[7.864, 6.5, 1.941], [10.08, 2.697, 4.126], [7.063, 0.436, 10.199], [3.767, 9.436, 8.12], [5.453, 10.739, 2.795], [11.001, 7.575, 4.708], [1.917, 10.542, 10.203], [5.298, 8.063, 1.352], [7.504, 4.628, 4.175], [4.71, 3.762, 3.3], [4.088, 4.501, 8.817], [3.631, 10.576, 5.202], [5.823, 2.39, 8.122], [11.453, 3.175, 1.471], [9.114, 6.756, 8.717], [0.619, 2.895, 6.529], [0.812, 6.028, 0.581], [4.291, 0.106, 0.24], [3.13, 6.458, 2.799], [9.468, 2.128, 10.911], [0.322, 1.651, 9.39], [8.557, 9.324, 9.957], [11.155, 8.963, 0.267], [1.716, 8.219, 4.585], [4.644, 6.7, 8.425], [3.613, 2.09, 5.766], [9.536, 9.009, 2.66], [5.783, 8.601, 10.069], [7.813, 4.587, 7.089], [10.592, 5.353, 6.627], [3.024, 2.761, 0.874], [1.837, 4.188, 10.185]]}}, "run_times": ["melt and quench on the learned potential PET-MAD-S 1.6 (with VASP's single points, to correct its pressure), 6 runs (98 to 101 atoms): 4,573 to 7,019 s each on 4 vCPUs (AMD EPYC).", "r²SCAN+rVV10 relaxation in VASP, 6 runs (98 to 101 atoms): 194 to 429 s each on 16 vCPUs (AMD EPYC, Intel Xeon).", "r²SCAN response to a field in VASP, 4 runs (98 to 101 atoms): 795 to 1,609 s each on 16 vCPUs (AMD EPYC).", "r²SCAN+rVV10 force constants in VASP, 4 runs (98 to 101 atoms): 431 to 676 s each on 16 vCPUs (AMD EPYC, Intel Xeon).", "r²SCAN+rVV10 elastic constants in VASP, 6 runs (98 to 101 atoms): 704 to 1,877 s each on 16 vCPUs (AMD EPYC).", "HSE06 levels in VASP, 4 runs (98 to 101 atoms): 101 to 194 s each on 16 vCPUs (AMD EPYC, Intel Xeon).", "r²SCAN optical spectrum in VASP, 4 runs (98 to 101 atoms): 331 to 702 s each on 16 vCPUs (AMD EPYC, Intel Xeon).", "r²SCAN response to a field in VASP (again, by damped steps, as the Born charges had missed their sum rule), 3 runs (98 to 100 atoms): 1,915 to 2,421 s each on 16 vCPUs (AMD EPYC)."]}